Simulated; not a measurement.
{"formula": "Ca3Al2P4", "space_group": "C2/c", "property": "point defect", "of": {"defect": "Al on P's site", "site": ["P", "8f", 0.1136, 0.3281, 0.4765]}, "method": {"name": "r²SCAN supercell at one k-point, searched from several starting structures in PBEsol, corrected for its size, and set against HSE06's band edges", "program": "VASP 6.6.1, with our DFT code for the band edges and the permittivity, and pydefect 0.10.1 for the correction", "known_error": "This sort of defect wasn't checked systematically, but donors' levels deeper than 0.1 eV were 0.4 eV from measured ones on average, and anion vacancies' 0.6 eV; formation energies were 0.5 eV off for Schottky and Frenkel pairs, nearly all in halides, and a like calculation of neutral oxygen vacancies was 0.8 eV off."}, "notes": ["The remaining notes are on the crystal's structure and ground state.", "The gap in r²SCAN is typically 20 to 30% too narrow, by our tests."], "caution": "Some of these results are doubtful; see the notes after them.", "values": {"host_band_gap_eV": 1.93, "stable_charges": [4, 3, 1, 0, -1, -2], "further_charges_may_be_stable": true, "transition_levels": [{"charges": "+4/+3", "above_valence_band_eV": 0.18, "below_conduction_band_eV": 1.74}, {"charges": "+3/+1", "above_valence_band_eV": 0.46, "below_conduction_band_eV": 1.47}, {"charges": "+1/0", "above_valence_band_eV": 0.58, "below_conduction_band_eV": 1.35}, {"charges": "0/-1", "above_valence_band_eV": 0.98, "below_conduction_band_eV": 0.95}, {"charges": "-1/-2", "above_valence_band_eV": 1.54, "below_conduction_band_eV": 0.38}], "formation_energy_with_fermi_level_at_valence_band_top_eV": {"+4": 0.64, "+3": 0.82, "+2": 1.34, "+1": 1.75, "0": 2.33, "-1": 3.31, "-2": 4.86}, "formation_energy_with_fermi_level_in_mid_gap_eV": 2.33, "growth_for_these_energies": {"favours_the_defect": "most", "chemical_potentials_from_elements_at_0_K_eV": {"Al": 0.0, "P": -1.8}, "in_equilibrium_with": ["elemental Al", "solid Ca₃AlP₃ (structure by analogy)"]}, "opposite_growth": {"chemical_potentials_from_elements_at_0_K_eV": {"Al": -1.25, "P": -0.24}, "in_equilibrium_with": ["solid AlP from the Materials Project", "solid Ca₅P₈ from the Materials Project"], "adds_to_formation_energy_eV": 2.81}, "unpaired_electrons": {"+4": 0, "+3": 1, "+1": 1, "0": 2, "-1": 1, "-2": 0}, "capture_of_a_carrier": {"charge_before": -1, "captures": "hole", "zero_phonon_line_eV": 0.98, "relaxation_energy_eV": 0.35, "mean_phonon_energy_meV": 32, "huang_rhys_factor": 11.0, "classical_barrier_to_nonradiative_capture_eV": 0.28, "emission_peak_if_radiative_eV": 0.63, "emission_width_at_300_K_eV": 0.34}}, "structure": {"cell": {"a": 12.631, "b": 9.821, "c": 6.46, "beta": 90.39}, "sites": [["Ca", "4e", 0, 0.0986, 0.25], ["Ca", "8f", 0.1206, 0.3708, 0.972], ["Al", "8f", 0.2037, 0.124, 0.5892], ["P", "8f", 0.1136, 0.3281, 0.4765], ["P", "8f", 0.1558, 0.0859, 0.9359]], "relaxed_in": "r²SCAN", "starting_structure": "a calculated one from the Materials Project"}, "ground_state": {"method": "r²SCAN", "program": "our DFT code", "energy_above_hull_meV_per_atom": 0, "magnetic_order": "none"}, "notes_on_the_results": {"notes": ["Charges from +4 to −2 were calculated, in a supercell of 54 atoms whose images lie 9.8 Å apart. There, at one mean-value k-point, away from Γ, VASP relaxed 28 defect structures with PBEsol, and then, with r²SCAN, the best at each charge that the defect held. A relaxation stops, often at its first step in the second functional, once it is predicted to gain under 4 meV more in the first or 8 meV in the second, and that gain is counted. One that runs out of steps may have up to 50 meV left. The size correction (after Kumagai and Oba) uses a static permittivity of 14 to 22 by axis. Of two sites it is on the one that is lowest at a charge of −2, by 0.83 eV in PBEsol. Its other charges were started only there, and on another site its levels may differ.", "Aligned by the mean electrostatic potential, HSE06's valence-band top lies 0.26 eV below r²SCAN's, and its conduction-band bottom 0.11 eV above r²SCAN's, whose gap is 1.56 eV with the supercell's settings. Unless it is said below, a deep level stays put while those edges move, so its depth changes by that edge's shift.", "The level (+3/+1) takes more than one electron at once, but there the charge +2 lies 0.06 eV higher, so near that a negative U isn't shown.", "At a charge of −2, it has 2 Al at 2.51 Å and 5 Ca at 2.90 to 3.17 Å, where P had 2 Al at 2.41 Å and 5 Ca at 2.96 to 3.29 Å. At a charge of −1, with one unpaired electron and 33% of the atoms' spin on one Al, it has 2 Al at 2.55 Å and 5 Ca at 2.97 to 3.30 Å, where P had 2 Al at 2.41 Å and 5 Ca at 2.96 to 3.29 Å. At a charge of 0, with two unpaired electrons and 31% of the atoms' spin on one Al, it has 2 Al at 2.61 Å and 5 Ca at 3.02 to 3.51 Å, where P had 2 Al at 2.41 Å and 5 Ca at 2.96 to 3.29 Å. At a charge of +1, with one unpaired electron and 35% of the atoms' spin on one Al, it has 2 Al at 2.52 to 2.80 Å, 1 P at 2.74 Å and 4 Ca at 3.05 to 3.26 Å, where P had 2 Al at 2.41 Å and 5 Ca at 2.96 to 3.29 Å (of which 1 Ca is now 4.38 Å away), and lies 0.8 Å off the site. At a charge of +3, with one unpaired electron and 56% of the atoms' spin on two Al and two P, it has 3 P at 2.41 to 2.56 Å and 2 Ca at 2.97 to 3.07 Å, where P had 2 Al at 2.41 Å and 5 Ca at 2.96 to 3.29 Å (of which 3 Ca are now 3.38 to 5.67 Å away and 2 Al are now 2.94 to 4.57 Å away), and lies 2.5 Å off the site.", "At a charge of −1 the defect can capture a hole from the valence-band top, which frees 0.98 eV. The atoms then move, by 2.2 amu^½ Å in mass-weighted distance, and give 0.35 eV to phonons, so the emission peaks at 0.63 eV. Of that relaxation, 0.10 eV is the correction for the cell's size, mostly for the ions' polarisation beyond it. The motion and its forces are only those within the cell. By the forces that set off that motion, the phonons' mean energy is 32 meV, and so the Huang–Rhys factor is 11. That makes the band 0.25 eV wide at half its height in the cold, and 0.34 eV at 300 K. The two states' parabolas cross 0.28 eV up, which is the classical barrier to capture without light. Any error in HSE06's gap passes into these energies. Stiff modes rule the phonons' mean energy, so the Huang–Rhys factor is a lower bound. In our tests in GaN, this method's emission peaks were 0.15 to 0.9 eV too low.", "That near the valence-band top, and at so high a charge, (+4/+3) may not lie in the gap at all, given the error of the correction for the cell's size.", "The size correction reaches 1.6 eV, so the energy at a charge of +4 is less sure. The level (+4/+3) lies inside r²SCAN's own valence band, and would leave the gap if it moved with that edge to HSE06's. Its structure at a charge of +4 isn't described here, and may differ by bonds that are broken or made. No charge more positive than +4 was calculated, though it may reach one, so a level may be missing, and the formation energy too high. Each charge's spin was chosen at a k-point that splits degenerate levels, and in PBEsol unless another came close there, so a higher one may be the true one. At a charge of +3 it has moved so far that it is really an interstitial beside a vacancy. Only the nearest neighbours are listed, so longer bonds may be left out."]}, "run_times": {"this_property": ["Our DFT code, r²SCAN single point (18 atoms, 24 k-points): 9 s on 4 vCPUs (Intel Xeon Platinum 8375C).", "Our DFT code, HSE06 single point with band energies (18 atoms, 36 k-points, bands at 1 k-point): 3.3 min on 16 vCPUs (AMD EPYC).", "Our DFT code, r²SCAN single point with band energies (18 atoms, 50 k-points, bands at 4 k-points): 17 s on 4 vCPUs (Intel Xeon 6975P-C).", "Our DFT code, r²SCAN DFPT Γ-point phonons, permittivity and Born charges with their ground state (18 atoms, 48 k-points, further k-points of its own for the field's response): 5.5 min on 4 vCPUs (Intel Xeon 6975P-C).", "pydefect, finite-size charge corrections, 29 runs: 2 to 3 s each on 4 vCPUs (AMD EPYC), summing to 82 s.", "Its runs, timed or not, include those on the perfect crystal, and any on an element, but not those behind its hull of competing phases."]}}